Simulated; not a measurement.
{"formula": "Na14Cd2O9", "space_group": "P-3", "property": "lattice thermal conductivity", "of": {"temperature_K": 600}, "method": {"name": "the phonons' Boltzmann equation with three-phonon, four-phonon and isotope scattering, and wave-like tunnelling between branches, on forces from r²SCAN", "program": "The DFT code, phono3py 4.13 and FourPhonon 1.3, with our own scripts for the force constants", "known_error": "In our tests near 300 K, some in PBEsol, crystals that were too anharmonic for this method or had imaginary modes came out at 0.3 to 4 times the measured value."}, "notes": ["The crystal is taken as perfectly ordered, and any mixing of its elements on one kind of site, as in a solid solution, would usually lower the conductivity, and greatly if their masses differ widely.", "An element's sites are numbered in the order in which the structure lists them.", "Wavevectors q are in the reciprocal axes of the conventional cell.", "The remaining notes are on the crystal's structure and ground state.", "The gap of an oxide of Zn, Cd, In or tetravalent Sn in r²SCAN is often half the real one."], "caution": "Some of these results are doubtful; see the notes after them.", "structure": {"cell": {"a": 6.728, "c": 9.374}, "sites": [["Na", "2c", 0, 0, 0.2539], ["Na", "6g", 0.0411, 0.3583, 0.0922], ["Na", "6g", 0.0609, 0.6867, 0.4094], ["Cd", "2d", "1/3", "2/3", 0.7403], ["O", "1a", 0, 0, 0], ["O", "2d", "1/3", "2/3", 0.9753], ["O", "6g", 0.0388, 0.6947, 0.6598]], "relaxed_in": "r²SCAN", "starting_structure": "a calculated one from the Materials Project"}, "values": {"conductivity_W_per_m_K": null}, "ground_state": {"method": "r²SCAN", "program": "dft", "energy_above_hull_meV_per_atom": 2, "magnetic_order": "none"}, "notes_on_the_results": {"notes": ["The conductivity isn't settled, since in displacements as large as thermal motion's at 600 K the cubic forces are 33.5% of the harmonic ones, and we trust force constants of the lattice at rest only up to 30%. The fitted force constants give no imaginary phonon.", "Its phonons' widths are on average 11.9% of their frequencies, where we trust this perturbation theory only up to 8%. The solution itself came to 1.45 W/(m K), as a mean over directions. That and the figures below may be far off, and count as no values. In our tests, crystals that were too anharmonic mostly came out at 0.4 to 0.9 times their measured conductivities, but CuI at 4 times. The force constants were fitted to the forces in 56 randomly displaced supercells, with Born charges found by perturbation theory with r²SCAN.", "By direction, the solution came to 1.48 W/(m K) in the plane of a and b, and 1.38 along c.", "The heat capacity is 2.73 MJ/(m³ K). In displacements as large as classical thermal motion's, the cubic forces are 33% of the harmonic ones. The strongest bonds set that figure, which says little of a loosely held atom. Over all the modes, most of which carry little heat, the phonons' widths are on average 11.9% of their frequencies. Four-phonon collisions make 12% of the scattering of those that carry the heat.", "Half of the heat is carried by phonons below 46 cm⁻¹, and nine tenths below 117, in a spectrum that reaches 502. Half is carried by free paths of over 15 nm, in modes that hold 0.34% of the heat capacity. Half is carried by phonons that are faster than 3.0 km/s, and half by those that live longer than 3.9 ps. These medians follow whichever modes still carry the heat, so more scattering can raise them.", "By frequency, 37% of the heat is carried below 40 cm⁻¹, and from there, in steps of 20 cm⁻¹, the shares are 34, 15, 4, 1, 1, 1, 1 and 1%, with 5% above 200. By branch, counted from the lowest at each wavevector, the first 6 carry 21, 38, 23, 4, 3 and 0%, and the other 69 together 11%.", "These are the 8 modes with the largest shares of the heat on this mesh of 245 wavevectors, each with its number of equivalent wavevectors, its frequency, speed and lifetime, and their joint share: branch 2 at q = (1/7, 0, 0), ×6, 27 cm⁻¹, 3.2 km/s, 20 ps, 13.1%; branch 3 at q = (1/7, 0, 0), ×6, 45 cm⁻¹, 5.2 km/s, 4.7 ps, 7.9%; branch 3 at q = (0, 1/7, 1/5), ×6, 59 cm⁻¹, 4.9 km/s, 3.3 ps, 4.2%; branch 1 at q = (1/7, 0, 0), ×6, 24 cm⁻¹, 2.9 km/s, 7.0 ps, 3.8%; branch 3 at q = (1/7, 0, 1/5), ×6, 58 cm⁻¹, 4.8 km/s, 3.1 ps, 3.7%; branch 2 at q = (1/7, 0, 1/5), ×6, 34 cm⁻¹, 3.1 km/s, 6.6 ps, 3.4%; branch 3 at q = (0, 0, 1/5), ×2, 37 cm⁻¹, 5.1 km/s, 6.7 ps, 3.4%; branch 2 at q = (0, 1/7, 1/5), ×6, 34 cm⁻¹, 3.1 km/s, 6.1 ps, 3.0%. The modes nearest Γ also stand for the longer waves that the mesh misses, so their shares, and those of the lowest frequencies, depend on the mesh.", "It would be 8% higher without four-phonon scattering, the same with one isotope of each element, and the same by relaxation times, which treat every collision as resisting the flow. Tunnelling between modes gives 43% of it, or 0.62 W/(m K), which is left out of the shares of the heat above. Our own correction for the longest sound waves, which phono3py's mesh samples poorly, gives 12% of the conductivity. In grains of 100 nm, whose walls scatter every phonon, it is 1.29 W/(m K), or 89% as much. That includes 0.62 W/(m K) of tunnelling, which was calculated again with the walls' scattering added to the modes' widths. Of the heat in those grains, tunnelling aside, half is carried below 50 cm⁻¹ and nine tenths below 151, and the lowest three branches carry 79%. With tunnelling, the conductivity within such a grain is 1.31 W/(m K) along a, 1.31 along b and 1.25 along c. Tunnelling isn't calculated again for the mean values without four-phonon scattering and with one isotope of each element, but is held at 0.62 W/(m K).", "By the fitted force constants, the lowest optical mode at Γ is 82 cm⁻¹, moving the atoms mostly perpendicular to c, with 69% of its kinetic energy on Cd and 21% on Na; and the lowest mode of the waves that double the cell, at A, is 48 cm⁻¹, moving the atoms mostly perpendicular to c, with 46% of its kinetic energy on Cd, 37% on Na (27% on Na3) and 16% on O (16% on O3). A mode can be low because its atoms are heavy, so these shares needn't show which atom is held most loosely.", "At 600 K its phonons are strongly damped. Heat then also shifts their frequencies, which is left out, and can change the value by a third or more.", "A separate calculation of its harmonic spectrum, by frozen waves, found no imaginary mode at its own wavevectors."]}, "run_times": {"this_property": ["Drawing of randomly displaced supercells: 3 s on 4 vCPUs (AMD EPYC).", "r²SCAN single point, 60 runs: from 11 s (100 atoms, 6 k-points) to 52 s (125 atoms, 2×2×2 k-mesh) on 16 vCPUs (AMD EPYC), summing to 23 min.", "r²SCAN DFPT permittivity and Born charges with their ground state (25 atoms, 48 k-points, further k-points of its own for the field's response): 54 s on 16 vCPUs (AMD EPYC).", "phono3py and FourPhonon, phonon Boltzmann transport with three-phonon scattering and randomly sampled four-phonon processes, after a fit of force constants to given forces (25 atoms, 245 three-phonon q-points): 7.2 min on 16 vCPUs (AMD EPYC).", "Together these used 8.4 vCPU-hours."]}}